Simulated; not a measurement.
{"formula": "InVO4", "space_group": "Cmcm", "property": "phonon spectrum", "method": {"name": "harmonic phonons by finite displacements in r²SCAN", "program": "The DFT code for the forces and phonopy 4.13 for the interpolation, with our own scripts for the force constants and sums", "known_error": "In our tests of r²SCAN on insulators without moments, the highest optical frequency at Γ, without any longitudinal shift, was typically 1.3% from the measured one (91 crystals) and the entropy at 298 K 1.2% (62), with nine in ten within about 6 and 4%, but one soft polar mode was 30% too low."}, "notes": ["The force constants are from frozen waves at 10 distinct wavevectors, on a superlattice that is at least 11 Å across.", "The LO–TO splitting is from Born charges and ε∞ found by perturbation theory with r²SCAN.", "The optical frequencies at Γ are without the shift of the longitudinal modes.", "The sums over the modes are given whether or not the crystal survives to each temperature, and leave out anharmonicity and thermal expansion.", "An instability between the calculated wavevectors could be missed, as could a weak one to a uniform strain.", "The Debye temperature is that of a Debye spectrum with the same mean frequency, and can lie far from the usual one, which rests on the sound waves.", "The dispersion's lines are in the reciprocal axes of the conventional cell, and run from Γ up to the wave that doubles the primitive cell. A point with * is interpolated, which is least sure for the lowest branches, and can make a real mode imaginary. At ζ = 0 the longitudinal modes have their shift for that direction.", "Wavevectors q are in the reciprocal axes of the conventional cell. After ≡ comes the shortest equivalent one.", "The remaining notes are on the crystal's structure and ground state.", "In our tests on thirteen oxides of pentavalent V, the gap in r²SCAN was from 13% narrower than the measured one to 30% wider, and more often wider."], "structure": {"cell": {"a": 5.745, "b": 8.523, "c": 6.645}, "sites": [["In", "4a", 0, 0, 0], ["V", "4c", 0, 0.3599, 0.25], ["O", "8f", 0, 0.248, 0.0458], ["O", "8g", 0.2431, 0.9752, 0.25]], "relaxed_in": "r²SCAN", "starting_structure": "a measured one from the Crystallography Open Database"}, "values": {"has_imaginary_modes": false, "highest_frequency_cm-1": 1008, "optical_frequencies_at_gamma_cm-1": [108, 113, 136, 154, 159, 162, 201, 215, 218, 222, 255, 263, 265, 347, 348, 360, 368, 372, 382, 387, 398, 413, 438, 440, 442, 665, 688, 762, 769, 880, 925, 930, 943], "highest_longitudinal_frequency_at_gamma_cm-1": 1008, "frequencies_at_zone_boundary_cm-1": {"q = (1, 0, 0) ≡ (0, 1, 0)": [65, 65, 104, 110, 130, 145, 154, 168, 185, 207, 209, 222, 223, 251, 256, 269, 269, 314, 350, 355, 363, 370, 377, 412, 421, 444, 457, 515, 678, 705, 816, 826, 896, 912, 940, 995], "q = (1/2, 1/2, 0)": [65, 76, 84, 109, 126, 160, 161, 164, 166, 203, 210, 232, 239, 240, 286, 299, 310, 317, 344, 349, 356, 379, 396, 405, 422, 422, 472, 474, 717, 742, 765, 835, 901, 905, 942, 966], "q = (1, 0, 1/2) ≡ (0, 1, 1/2)": [72, 72, 115, 115, 142, 142, 170, 170, 189, 189, 224, 224, 226, 226, 244, 244, 315, 315, 336, 336, 375, 375, 406, 406, 423, 423, 485, 485, 692, 692, 819, 819, 915, 915, 961, 961], "q = (0, 0, 1/2)": [76, 76, 79, 79, 113, 113, 153, 153, 196, 196, 222, 222, 231, 231, 264, 264, 344, 344, 361, 361, 384, 384, 403, 403, 415, 415, 463, 463, 677, 677, 763, 763, 927, 927, 962, 962], "q = (1/2, 1/2, 1/2)": [85, 85, 114, 114, 136, 136, 158, 158, 185, 185, 219, 219, 240, 240, 292, 292, 324, 324, 336, 336, 366, 366, 400, 400, 433, 433, 467, 467, 725, 725, 791, 791, 916, 916, 950, 950]}, "dispersion_cm-1": {"(ζ, 0, 0)": {"ζ = 0": [0, 0, 0, 108, 113, 136, 159, 162, 165, 201, 215, 218, 222, 255, 263, 317, 348, 348, 360, 368, 372, 382, 387, 398, 413, 438, 440, 442, 665, 762, 769, 874, 880, 925, 930, 943], "ζ = 1/2": [81, 83, 87, 105, 128, 146, 152, 153, 196, 202, 202, 236, 243, 243, 286, 309, 313, 321, 328, 340, 354, 366, 410, 418, 420, 423, 447, 487, 722, 740, 763, 854, 896, 910, 937, 961], "ζ = 1": [65, 65, 104, 110, 130, 145, 154, 168, 185, 207, 209, 222, 223, 251, 256, 269, 269, 314, 350, 355, 363, 370, 377, 412, 421, 444, 457, 515, 678, 705, 816, 826, 896, 912, 940, 995]}, "(0, ζ, 0)": {"ζ = 0": [0, 0, 0, 108, 113, 136, 154, 159, 162, 201, 215, 218, 243, 255, 265, 284, 347, 348, 360, 368, 377, 382, 387, 398, 436, 438, 440, 442, 665, 688, 762, 823, 880, 925, 930, 1008], "ζ = 1/2": [48, 54, 88, 106, 109, 142, 153, 160, 185, 199, 213, 220, 245, 250, 255, 266, 307, 333, 361, 363, 369, 378, 380, 395, 430, 434, 449, 491, 672, 697, 794, 823, 888, 919, 934, 1002], "ζ = 1": [65, 65, 104, 110, 130, 145, 154, 168, 185, 207, 209, 222, 223, 251, 256, 269, 269, 314, 350, 355, 363, 370, 377, 412, 421, 444, 457, 515, 678, 705, 816, 826, 896, 912, 940, 995]}, "(0, 0, ζ)": {"ζ = 0": [0, 0, 0, 113, 116, 136, 154, 162, 174, 201, 215, 218, 222, 255, 263, 265, 347, 348, 368, 372, 377, 382, 387, 398, 413, 438, 442, 470, 665, 688, 762, 769, 925, 930, 943, 975], "ζ = 1/4*": [40, 41, 68, 104, 105, 131, 153, 158, 178, 208, 211, 216, 241, 242, 252, 272, 345, 349, 355, 376, 380, 381, 396, 399, 409, 431, 450, 469, 669, 685, 762, 766, 925, 929, 949, 972], "ζ = 1/2": [76, 76, 79, 79, 113, 113, 153, 153, 196, 196, 222, 222, 231, 231, 264, 264, 344, 344, 361, 361, 384, 384, 403, 403, 415, 415, 463, 463, 677, 677, 763, 763, 927, 927, 962, 962]}}, "density_of_states": {"bin_width_cm-1": 100, "percent_of_modes": [8, 18, 18, 18, 15, 0, 2, 6, 3, 10, 0]}, "mean_frequency_cm-1": 394, "mean_frequency_by_element_cm-1": {"In": 164, "V": 422, "O": 445}, "debye_temperature_of_the_mean_frequency_K": 757, "widest_gap_cm-1": 150, "branch_groups": [{"branches": 28, "range_cm-1": [0, 515], "kinetic_energy_percent": {"O": 64, "In": 21, "V": 15}}, {"branches": 4, "range_cm-1": [665, 874], "kinetic_energy_percent": {"O": 75, "V": 25}}, {"branches": 4, "range_cm-1": [880, 1008], "kinetic_energy_percent": {"O": 77, "V": 22}}], "zero_point_energy_meV_per_atom": 73.3, "vibrational_free_energy_meV_per_atom": {"50 K": 73, "100 K": 72, "200 K": 63, "298 K": 46, "600 K": -38, "1000 K": -205}, "vibrational_entropy_J_per_K_mol_atoms": {"50 K": 1.3, "100 K": 4.8, "200 K": 12.6, "298 K": 19.2, "600 K": 33.7, "1000 K": 45.7}, "isochoric_heat_capacity_J_per_K_mol_atoms": {"50 K": 2.9, "100 K": 7.8, "200 K": 14.7, "298 K": 18.3, "600 K": 22.6, "1000 K": 24.0}, "isochoric_specific_heat_at_298_K_J_per_g_K": 0.477, "mean_on_site_force_constant_N_per_m": {"In": 247, "V": 798, "O": 250}, "rms_displacement_along_one_axis_at_298_K_Å": {"In": 0.076, "V": 0.071, "O": 0.094}, "rms_displacement_along_one_axis_at_0_K_Å": {"In": 0.035, "V": 0.038, "O": 0.059}, "rms_displacement_by_axis_at_298_K_Å": {"In": {"a": 0.079, "b": 0.082, "c": 0.066}, "V": {"a": 0.064, "b": 0.072, "c": 0.077}, "O": {"a": 0.094, "b": 0.095, "c": 0.092}}}, "measured": ["Measured: highest zone-centre phonon 918 cm⁻¹ (Raman)."], "ground_state": {"method": "r²SCAN", "program": "dft", "energy_above_hull_meV_per_atom": 0, "magnetic_order": "none"}, "notes_on_the_results": {"notes": ["The zone's boundary is listed only where a wave doubles the cell. The softest mode there has 79% of its kinetic energy on In and 16% on O. In moves furthest."]}, "run_times": {"this_property": ["r²SCAN single point, 55 runs: from 9 s (12 atoms, 64 k-points) to 44 s (24 atoms, 32 k-points) on 4 vCPUs (AMD EPYC), summing to 26 min.", "r²SCAN single point, 24 runs (48 atoms, 16 k-points): 18 to 31 s each on 16 vCPUs (AMD EPYC), summing to 9.6 min.", "r²SCAN DFPT permittivity and Born charges with their ground state (12 atoms, 60 k-points, further k-points of its own for the field's response): 8 s on 16 vCPUs (AMD EPYC).", "phonopy, phonon spectrum and thermal properties from given force constants (12 atoms): 3 s on 4 vCPUs (AMD EPYC).", "phonopy, phonon density of states from given force constants (12 atoms): 2 s on 4 vCPUs (AMD EPYC).", "phonopy, phonon dispersion from given force constants (12 atoms): 2 s on 4 vCPUs (AMD EPYC).", "Together these used 4.4 vCPU-hours."]}}